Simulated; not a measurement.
{"formula": "TiBe12", "space_group": "I4/mmm", "property": "relaxed structure and ground state", "method": {"name": "r²SCAN0", "program": "dft", "in_general": "The crystal is relaxed with density functional theory in a plane-wave PAW code, using r²SCAN0, a hybrid of r²SCAN with a quarter of exact exchange, with spin. DFT starts from a learned potential's guess (PET-MAD or PET-OMat) where that lies near the starting structure, and from the starting structure too where the guess goes far. A few collinear magnetic orders are tried wherever a moment survives, and the relaxation keeps the starting symmetry unless such an order lowers it. All this is at 0 K, for perfectly ordered crystals, without zero-point energy, spin–orbit coupling, a Hubbard U or long-range dispersion forces. Here r²SCAN relaxes each crystal first and searches its magnetic orders. r²SCAN0 then relaxes it again on a coarser k-mesh, and its energy is corrected to the usual mesh by the change that r²SCAN shows between the two. In HSE06, where we tested it, that leaves an error of about 2 meV per atom in an insulator, and up to 20 in a metal. Where both functionals give a crystal no moments and a gap of over 0.15 eV, and r²SCAN shows that the coarser mesh displaces its structure, that is corrected in the same way."}, "notes": ["r²SCAN0 began from r²SCAN's result, and ran on a coarser k-mesh. Its energy is corrected to the usual mesh by the change that r²SCAN shows between the two, which in a metal leaves it uncertain by 5 to 20 meV per atom."], "values": {"volume_Å3_per_atom": 8.49, "density_g_per_cm3": 2.35, "band_gap_eV": 0.0, "magnetic_order": "none"}, "structure": {"cell": {"a": 7.317, "c": 4.123}, "sites": [["Ti", "2a", 0, 0, 0], ["Be", "8f", 0.25, 0.25, 0.25], ["Be", "8i", 0.351, 0, 0], ["Be", "8j", 0.2837, 0.5, 0]], "relaxed_in": "r²SCAN0", "starting_structure": "a calculated one from the Materials Project", "before_relaxation": {"space_group": "I4/mmm", "cell": {"a": 7.325, "c": 4.164}, "sites": [["Ti", "2a", 0, 0, 0], ["Be", "8f", 0.25, 0.25, 0.25], ["Be", "8i", 0.3508, 0, 0], ["Be", "8j", 0.2829, 0.5, 0]]}}, "notes_on_the_results": {"notes": ["Relaxed TiBe₁₂: space group I4/mmm, 13 atoms in the primitive cell, 8.49 Å³ per atom, 2.35 g/cm³", "Neighbours: Ti has 20 Be (4 at 2.57, 8 at 2.60 and 8 at 2.78 Å). Be1 has 10 Be (2 at 2.06, 4 at 2.11 and 4 at 2.23 Å) and 2 Ti at 2.78 Å [icosahedron]. Be2 has 13 Be at 2.18 to 2.57 Å and 1 Ti at 2.57 Å. Be3 has 10 Be at 2.11 to 2.34 Å and 2 Ti at 2.60 Å [distorted icosahedron].", "Formation energy: −0.157 eV per atom, from ω-Ti (space group P6/mmm; r²SCAN0 puts this form 25 meV per atom lower than hcp Ti) and hcp Be (space group P6_3/mmc).", "Magnetism: no moments. No lower state with moments came from a search in r²SCAN, or from a start with high spins in r²SCAN0.", "r²SCAN had relaxed the crystal to 8.56 Å³ per atom.", "Band gap (r²SCAN0): none, so it is a metal."]}, "run_times": {"this_calculation": ["r²SCAN single point, 8 runs (13 atoms): from 6 s (320 k-points, light settings) to 21 s (768 k-points) on 4 vCPUs, summing to 89 s.", "r²SCAN single point, 3 runs (26 atoms, spin-polarised, light settings): from 5 s (160 k-points) to 10 s (180 k-points) on 16 vCPUs (AMD EPYC), summing to 22 s.", "r²SCAN relaxation, 2 runs (13 atoms, 6 steps): 6 s (360 k-points) and 8 s (768 k-points) on 16 vCPUs (AMD EPYC).", "r²SCAN0 single point, 3 runs (13 atoms, 6×6×6 k-mesh): from 28 s to 2.8 min (spin-polarised) on 16 vCPUs (AMD EPYC), summing to 4.8 min.", "r²SCAN0 relaxation (13 atoms, 6×6×6 k-mesh, 5 steps): 2.9 min on 16 vCPUs (AMD EPYC).", "Together these used 2.3 vCPU-hours."]}}